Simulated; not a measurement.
{"formula": "CuSnSbO6", "space_group": "P4_2nm", "property": "refractive index and optical absorption", "method": {"name": "r²SCAN by independent particles, moved to HSE06's gap, without excitons, local fields, phonons or spin–orbit coupling", "program": "dft", "known_error": "We have no test on magnets, and in our tests on 54 other crystals with direct gaps over 1.2 eV, it missed the refractive index measured below the gap by 3% on average."}, "notes": ["The onsets share the error of HSE06's gap. In our tests on nine magnetic oxides of copper, HSE06's gap was always wider than the measured one, by 1.4 eV on average.", "The remaining notes are on the crystal's structure and ground state.", "r²SCAN can choose the wrong magnetic order, or give one to a crystal that really has none."], "caution": "Some of these results are doubtful; see the notes after them.", "structure": {"cell": {"a": 4.648, "c": 9.3}, "sites": [["Cu", "2a", 0, 0, 0], ["Sn", "2a", 0, 0, 0.3324], ["Sb", "2a", 0, 0, 0.6663], ["O", "4c", 0.1881, 0.1881, 0.8325], ["O", "4c", 0.1974, 0.1974, 0.5044], ["O", "4c", 0.1969, 0.1969, 0.1627]], "relaxed_in": "r²SCAN", "starting_structure": "a calculated one from the Alexandria database"}, "values": {"refractive_index_at_long_wavelengths": 2.38, "electronic_permittivity": 5.65, "refractive_index_at_589_nm": 2.73, "refractive_index_at_589_nm_by_polarisation": {"across c": 2.77, "along c": 2.65}, "birefringence_at_long_wavelengths": 0.02, "birefringence_at_589_nm": 0.119, "abbe_number": null, "onset_of_direct_absorption_at_1_per_μm_eV": 2.5, "onset_above_band_gap_eV": 0.25, "onset_of_direct_absorption_at_10_per_μm_eV": 2.69, "direct_absorption_at_589_nm_per_μm": 0, "efficiency_of_an_ideal_solar_cell_0.5_μm_thick_by_direct_absorption_percent": 11.4}, "ground_state": {"method": "r²SCAN", "program": "dft", "energy_above_hull_meV_per_atom": 28, "magnetic_order": "antiferromagnetic"}, "notes_on_the_results": {"notes": ["Every transition is moved up by 1.30 eV, which makes the least direct gap 2.40 eV, as in HSE06. The band gap in HSE06 is 2.26 eV, and without phonons nothing is absorbed between the two.", "The transition across r²SCAN's least direct gap is forbidden or nearly so: its Kane energy 2|p|²/m is under 0.01 eV. The first transition at that point whose mean Kane energy is 1 eV or more lies 2.21 eV higher.", "Some polarisation reaches 1 per μm at 2.47 eV, and at 2.55 eV all of them do, a spread of 0.08 eV. By axis, it is first reached at 2.48 eV across c and 2.55 eV along c.", "Up to 9 eV, the mean ε₂, smoothed, has a peak of 9.6 at 2.9 eV.", "The mean index rises by 0.6810 from 656 to 486 nm, for an Abbe number of 2.5, which doesn't count, since the crystal absorbs at or near those wavelengths.", "Sunlight (AM1.5G) offers 9.6 mA/cm² above the band gap of 2.26 eV, of which a film 500 nm thick on a mirror, with no reflection at its front, absorbs 6.3. With only the radiative loss of a perfect absorber with that gap, a film's efficiency would be 11.4%. That is as uncertain as the absorption near the edge.", "The shift exceeds the gap that it corrects, so the strength of the absorption near the edge is uncertain. Where that absorption is strong, the index is uncertain too, even at long wavelengths. In a magnet one shift for all transitions is crude, and those within an ion's own shell, which colour many such crystals, are missing. If p, d or f levels of Sb form a band edge, spin–orbit coupling mixes them, which can brighten a weak or forbidden transition, though not one that parity forbids, and can shrink the spread between polarisations.", "The order of its spins splits polarisations that the given structure makes alike, so the spread of the onsets is unsure, and the birefringence may owe something to that order.", "The remaining notes are on the crystal's structure and ground state.", "Without a U, the gap in r²SCAN of a compound with moments on an open d shell can be several times too narrow."]}, "run_times": {"this_property": ["HSE06 single point with band energies (36 atoms, 45 k-points, bands at 4 k-points, spin-polarised): 19 min on 32 vCPUs (AMD EPYC).", "r²SCAN single point with independent-particle optics, 2 runs (36 atoms, 90 k-points, spin-polarised): 2.0 min (1 k-point for the optics, 45 empty bands) and 21 min (94 empty bands) on 16 vCPUs (AMD EPYC).", "Together these used 16 vCPU-hours."]}}